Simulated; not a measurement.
{"formula": "HfTi", "space_group": "Cmcm", "property": "magnetic ordering temperature, exchange couplings and magnons", "method": {"name": "r²SCAN linear response, with a classical Monte Carlo", "program": "The DFT code and UppASD 6.0.2"}, "notes": ["The spins are turned slightly, with all the electrons free to relax, and the energy is mapped on E = −Σ J e·e over pairs of unit vectors, so a positive J favours parallel spins.", "The Curie–Weiss temperature is much rougher than an ordering temperature, and can have the wrong sign where couplings compete.", "A coupling's neighbours are the number of such pairs that an atom of its first site has, on average.", "The values leave out spin–orbit coupling."], "caution": "Some of these results are doubtful; see the notes after them.", "structure": {"cell": {"a": 3.024, "b": 11.157, "c": 4.709}, "sites": [["Hf", "4c", 0, 0.1749, 0.25], ["Ti", "4c", 0, 0.4379, 0.25]], "relaxed_in": "r²SCAN", "starting_structure": "a calculated one from the Alexandria database"}, "values": {"curie_temperature_K": 25, "mean_field_temperature_K": 30, "curie_weiss_temperature_K": 30, "model_keeps_the_order": true, "magnon_bandwidth_meV": 150, "mean_spins_with_what_they_induce_μB": {"Ti": 0.17}, "chief_couplings": [{"pair": "Ti–Ti", "distance_Å": 2.73, "neighbours": 2, "J_meV": 0.63}, {"pair": "Ti–Ti", "distance_Å": 3.02, "neighbours": 2, "J_meV": 1.25}, {"pair": "Ti–Ti", "distance_Å": 4.08, "neighbours": 4, "J_meV": -0.22}, {"pair": "Ti–Ti", "distance_Å": 4.71, "neighbours": 2, "J_meV": 0.58}, {"pair": "Ti–Ti", "distance_Å": 5.04, "neighbours": 4, "J_meV": 0.44}, {"pair": "Ti–Ti", "distance_Å": 5.6, "neighbours": 4, "J_meV": 0.19}, {"pair": "Ti–Ti", "distance_Å": 7.19, "neighbours": 2, "J_meV": 0.24}, {"pair": "Ti–Ti", "distance_Å": 7.19, "neighbours": 4, "J_meV": 0.05}]}, "ground_state": {"method": "r²SCAN", "program": "dft", "energy_above_hull_meV_per_atom": 33, "magnetic_order": "ferromagnetic", "kind_of_order_is_decided_in_this_method": false}, "notes_on_the_results": {"notes": ["No d or f shell in it has a moment of over 0.25 μB, so the model takes the atoms with the largest moments for its spins. Such moments needn't act as rigid spins, so its temperatures may be far off.", "In this calculation it is a metal.", "All of one atom's couplings add up to: Ti +7.70 meV. The model fades them out between 12 and 24 Å, and each sum is of the faded ones, though the chief couplings are given whole.", "In the model this order is stable against every small turn, so no spiral, canting or other order lies lower.", "Moments this small change their size as they turn, which the model leaves out, so the temperatures may be wrong by a factor of two or more. Couplings that oppose this order cancel 34% of those that favour it. The Monte Carlo's figure is sensitive to errors in that share.", "The magnons are from linear spin-wave theory without anisotropy, and the stiffness D of ħω = Dq² is 378 meV Å², the geometric mean of three principal values that run from 180 to 870. That is an exchange stiffness A of 0.67 pJ/m. But the long waves depend too much on distant couplings for that to be given as a value. The higher magnons would be broadened by the electrons' spin flips. The model holds these small moments at a fixed size, so its magnons may be far off.", "The response is on a k-mesh of 1,296 points, with a smearing of 0.1 eV.", "A metal's distant couplings converge slowly. In our test on 142 metals of up to 16 atoms, by the force theorem, a k-mesh 1.5 times as fine, with the couplings faded out by 36 Å, changed the mean-field temperature by a median 1%. It changed those stiffnesses and magnon speeds that we would give as values by a median 3%, and one in ten by over 14%, and it reversed the order's stability against small turns in 9 of the metals.", "The remaining notes are on the crystal's structure and ground state.", "Learned potentials relaxed some other structures of this formula and put them higher, and DFT didn't calculate them, so one may still be lower.", "The magnetic order is undecided, since the lowest states are too close to rank with confidence. DFT often gives a metal weak moments that the real one lacks, so this one's may not be real."]}, "run_times": {"this_property": ["r²SCAN single point (4 atoms, 200 k-points, spin-polarised, light settings): 8 s on 4 vCPUs (AMD EPYC).", "r²SCAN single point with exchange couplings (4 atoms, 1,296 k-points, spin-polarised): 7.5 min on 8 vCPUs (Intel Xeon).", "UppASD, classical Heisenberg Monte Carlo temperature scan with the model's ground state and spin waves (2 spins and 1,454 couplings per cell, supercells of some thousands of spins): 8.1 min on 2 vCPUs (AMD EPYC).", "Together these used 76 vCPU-minutes."]}}